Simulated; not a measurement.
{"formula": "KAg11V4O16", "space_group": "Pbca", "property": "an insulator's quasiparticle gap, as photoemission measures it", "method": {"name": "G₀W₀, starting from the crystal as relaxed in r²SCAN", "program": "dft", "settings": {"start": "HSE06"}, "as_run": ["G₀W₀ from HSE06, by the DFT code, on the structure that r²SCAN relaxed in the DFT code, with the screening's full dependence on frequency and without spin–orbit coupling or phonons."], "by_quantity": ["band gap, least direct gap: G₀W₀ from HSE06"], "in_general": "One step of many-body perturbation theory corrects a starting functional's band edges for screened exchange and correlation. Excitons, phonons and spin–orbit coupling, which usually lower absorption edges, are left out. Started from r²SCAN it averaged 0.1 eV above 24 simple solids' measured gaps, and started from HSE06 0.3, scattering by 0.2. Those tests extrapolated the basis, where this calculation takes the DFT code's correction for it, and their errors needn't hold where compact d or f levels form a band edge. The DFT code calculates the quasiparticle levels. Our own scripts extrapolate them in k-points, apply the DFT code's correction for the incomplete basis, interpolate the corrections onto the crystal's denser bands, and for heavy atoms may estimate spin–orbit coupling from its effect in r²SCAN."}, "notes": ["G₀W₀ from HSE06, by the DFT code, on the structure that r²SCAN relaxed in the DFT code, with the screening's full dependence on frequency and without spin–orbit coupling or phonons."], "caution": "Some of these results are doubtful; see the notes after them.", "values": {"band_gap_by_G₀W₀_from_HSE06_in_eV": 2.75, "least_direct_gap_by_G₀W₀_from_HSE06_in_eV": 2.76, "excess_of_the_least_direct_gap_over_the_band_gap_by_G₀W₀_from_HSE06_in_eV": 0}, "structure": {"cell": {"a": 10.421, "b": 16.594, "c": 10.612}, "sites": [["K", "4a", 0, 0, 0], ["Ag", "4b", 0, 0, 0.5], ["Ag", "8c", 0.0245, 0.1365, 0.276], ["Ag", "8c", 0.0307, 0.6348, 0.7913], ["Ag", "8c", 0.2106, 0.625, 0.9903], ["Ag", "8c", 0.2113, 0.1227, 0.4732], ["Ag", "8c", 0.2459, 0.2441, 0.7611], ["V", "8c", 0, 0.231, 0.9837], ["V", "8c", 0.2401, 0.003, 0.7346], ["O", "8c", 0.0825, 0.6667, 0.4237], ["O", "8c", 0.0804, 0.0005, 0.6851], ["O", "8c", 0.089, 0.2066, 0.5826], ["O", "8c", 0.1042, 0.1786, 0.8884], ["O", "8c", 0.106, 0.714, 0.1145], ["O", "8c", 0.181, 0.0797, 0.1761], ["O", "8c", 0.1869, 0.5876, 0.6762], ["O", "8c", 0.2429, 0.0032, 0.8969]], "relaxed_in": "r²SCAN", "starting_structure": "a measured one from the Crystallography Open Database"}, "notes_on_the_results": {"notes": ["Band gap by G₀W₀: 2.75 eV, direct, at Γ. Other k-points, in another valley or along a flat band, lie so near an edge in energy that whether the gap is direct is too close to tell. Taken at face value, the valence band is 0.03 eV lower at the zone-boundary point k = (0.5, 0, 0) than at Γ. Here k is in the reciprocal axes of the conventional cell.", "In HSE06, G₀W₀'s two edge states lie 2.07 eV apart. With bare exact exchange in place of HSE06's exchange and correlation they would lie 9.3 eV apart, so screening takes back 6.6 eV. The quasiparticles' weights Z are 0.77 at the top and 0.81 at the bottom.", "Convergence: 2 k-points, with the screening and the empty bands cut off at 100 eV, give an unconverged 2.33 eV between the final edge states. Extrapolating the mesh, from 1 and 2 points, changes that by −0.02 eV. The DFT code's own correction for the incomplete basis, taken from two further runs on that finer mesh, one without it and one with it and with the program's own choice of bands and screening cutoff, changes those states' separation by +0.45 eV. An edge lies between the mesh's points, where the correction is interpolated. The numerical error is about ±0.25 eV, mostly from the basis. That error's share from the basis isn't measured for this crystal, but is taken as 40% of the correction, and at least 0.25 eV.", "The compact d levels of Ag and V converge very slowly with the basis in GW, so where they form a band edge, the gap rests on the DFT code's correction for that basis, and may be off by a few tenths of an eV. But its accuracy isn't established for V, where the error may be larger. Spin–orbit coupling changes r²SCAN's gap by under 0.02 eV."], "on_the_method": {"caveats": ["The compact d levels of Ag and V converge very slowly with the basis in GW, so where they form a band edge, the gap rests on the DFT code's correction for that basis, and may be off by a few tenths of an eV. But its accuracy isn't established for V, where the error may be larger.", "An edge lies between the mesh's points, where the correction is interpolated. The numerical error is about ±0.25 eV, mostly from the basis. That error's share from the basis isn't measured for this crystal, but is taken as 40% of the correction, and at least 0.25 eV."], "uncertainty_of_the_calculation": {"band gap": "0.25 eV"}}}, "run_times": {"this_calculation": ["G₀W₀@HSE06 quasiparticle energies with their ground state, 2 runs (128 atoms, 4,899 bands, 100 eV screening cutoff): 3.0 min (1 k-point) and 7.1 min (2 k-points) on 60 vCPUs.", "G₀W₀@HSE06 quasiparticle energies without the basis correction, with their ground state (128 atoms, 2 k-points, 4,899 bands, 100 eV screening cutoff): 2.8 min on 60 vCPUs (Intel Xeon).", "G₀W₀@HSE06 quasiparticle energies with the basis correction, with their ground state (128 atoms, 2 k-points, 3,165 bands, 101 eV screening cutoff): 2.8 min on 60 vCPUs (Intel Xeon).", "r²SCAN+SOC single point with band energies (128 atoms, 8 k-points, with a search for the band edges over many further k-points): 13 min on 16 vCPUs (Intel Xeon).", "r²SCAN single point with band energies (128 atoms, 8 k-points, bands at 1 k-point): 60 s on 16 vCPUs (Intel Xeon).", "Together these used 19 vCPU-hours."]}}